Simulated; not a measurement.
{"formula": "Sc3PtAl3Sn2", "space_group": "P-62m", "property": "orbital make-up of the electronic states", "method": {"name": "r²SCAN, with Löwdin's projections of the states", "program": "our DFT code", "known_error": "In our tests on 61 crystals, our DFT code and VASP agreed within 0.05 eV on a centre and 1 point on a share nine times in ten, but another choice of orbitals often changes a share by 10 to 60% of itself, and typically moves a centre by 0.1 eV, or by 0.3 for an early metal's d and 0.7 for a metal's p."}, "notes": ["Our DFT code projects the states on free atoms' orbitals, made orthogonal by Löwdin's method, and our own script averages over energy, so counts and shares are approximate.", "A shell's centre is the mean energy of the middle 80% of its filled states, over all its element's atoms, and its marks are the means around their 10% and 90% points. Its count includes its share of the bonds, so a formally empty shell has one too.", "Energies are from the Fermi level, and states are counted down to −12 eV, or −17 for Sc 3d, Al 3p, Sn 5s and Sn 5p. A shell may have gaps between its marks, so its centre is a mean and needn't be a level. Weight in a distant band can pull a mark far out, and the centre too.", "Densities of states are of both spins, and are converged to about 5%, except beside narrow peaks and in dips. Those at the Fermi level are averaged over about 0.1 eV, so beside a steep edge they take in its tail.", "The rest of the states lies in shells that aren't named, such as most elements' outer s, or in no orbital, as between the atoms. Most metals' empty p shells aren't projected on, so their neighbours' counts and shares take in part of that weight.", "The d shell of Sc is wide enough to take in part of the neighbours' states, so its weight in the filled states and at the Fermi level can be too high.", "These states are calculated without spin–orbit coupling, which would split Pt 5d and Sn 5p."], "structure": {"cell": {"a": 7.004, "c": 4.146}, "sites": [["Sc", "3f", 0.3975, 0, 0], ["Pt", "1a", 0, 0, 0], ["Al", "3g", 0.7724, 0, 0.5], ["Sn", "2d", "1/3", "2/3", 0.5]], "relaxed_in": "r²SCAN", "starting_structure": "a calculated one from the Alexandria database"}, "values": {"filled_shells": {"Sc 3d": {"electrons_per_atom": 1.9, "centre_eV": -2.23, "lower_mark_eV": -6.0, "upper_mark_eV": -0.3}, "Pt 5d": {"electrons_per_atom": 9.0, "centre_eV": -4.71, "lower_mark_eV": -6.0, "upper_mark_eV": -3.2}, "Al 3p": {"electrons_per_atom": 2.3, "centre_eV": -4.1, "lower_mark_eV": -8.7, "upper_mark_eV": -1.2}, "Sn 5s": {"electrons_per_atom": 1.3, "centre_eV": -8.5, "lower_mark_eV": -10.1, "upper_mark_eV": -4.5}, "Sn 5p": {"electrons_per_atom": 3.2, "centre_eV": -3.34, "lower_mark_eV": -6.4, "upper_mark_eV": -1.5}}, "states_at_the_fermi_level_per_eV_per_atom": 0.53, "mean_states_per_eV_per_atom_in_ranges_from_the_fermi_level": {"−1.5 to 0 eV": 0.29, "−0.3 to 0 eV": 0.42, "0 to 0.3 eV": 0.66, "0 to 1.5 eV": 0.69}, "shares_at_the_fermi_level_percent": {"Sc 3d": 58, "Al 3p": 17, "Pt 5d": 7, "Sn 5p": 7, "Sn 5s": 1, "the rest": 10}, "states_at_the_fermi_level_per_eV_per_atom_of_its_element": {"Sc 3d": 0.91, "Pt 5d": 0.34, "Al 3p": 0.27, "Sn 5s": 0.024, "Sn 5p": 0.16}}, "ground_state": {"method": "r²SCAN", "program": "our DFT code", "energy_above_hull_meV_per_atom": 27, "magnetic_order": "none"}, "notes_on_the_results": {"notes": ["Within 1.5 eV of the Fermi level the density of states, per eV and atom and averaged over about 0.1 eV, is highest (1.19) at the upper end of that range. Within 1.5 eV of the Fermi level it is lowest (0.16) at −0.85 eV."]}, "run_times": {"this_property": ["Our DFT code, r²SCAN single point with density of states (9 atoms, 324 k-points, 1,936-point k-mesh for the density of states): 19 s on 16 vCPUs (AMD EPYC)."]}}